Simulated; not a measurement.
{"step": "AlH2(Me-amd)* → AlH(Me-amd)* + H*", "abbreviations": {"Me-amd": "N,N'-dimethylacetamidinate, C4H9N2"}, "face": "NiAl(110)", "about": "Part of a network of reactions for the thermal atomic layer deposition of NiAl on itself. The slab was cut from the crystal at rev-vdW-DF2's lattice (a = 2.881 Å), and is 6.2 Å thick, with its lowest 50% of atoms held and Al and Ni outermost. In rev-vdW-DF2 it had the lowest surface energy of 8 endings of 5 low-index faces that aren't polar, each in its smallest cell, at chemical potentials midway between those of the film's equilibria with its two neighbouring solids. In rev-vdW-DF2's tests of this slab with Cl, CO and an adatom, a finer k-mesh than the energies' moved an energy of adsorption by up to 0.02 eV (1.2%), a wider cell (where the site was the same) by 0.01 eV (1.1%), and more held layers by 0.04 eV (2.9%), where the percentages are of those energies' mean size.", "method": "Plane-wave PAW DFT in our DFT code. rev-vdW-DF2 made the structures and vibrations, from starts that learned potentials proposed, and r²SCAN+rVV10, optB88-vdW and RPBE are single points on those structures. optB88-vdW is close kin to rev-vdW-DF2, so their agreement shows little, and RPBE has no dispersion, so it binds large fragments too weakly. A star marks what is adsorbed. Each fragment is alone in its cell on a clean face, where a film that grows is crowded and rough. Energies are electronic, with no zero-point energy unless they say so. The slab is Al32Ni32, with its lowest 32 atoms held, in a cell of 0.94 nm² by 25 Å, with a dipole correction. Its k-mesh is 2×2 shifted for structures and 3×3 for energies, which are extrapolated from a Gaussian smearing of 0.2 eV. Each energy had a search for lower electronic states. rev-vdW-DF2's also tested for a magnet, and the other methods have spin only where it found one. Wavenumbers are with the slab held still, so by the reduced mass the stretch of a bond to one of its atoms is too low, by up to about half where that atom is much the lighter. Reactants and products are each at their lowest found, and apart, from runs that aren't among those timed here. Free molecules and solids were relaxed in rev-vdW-DF2 too, in cells and meshes of their own, and each method has one cutoff for them and the slab. Atoms count as bonded within 1.22 times the sum of their covalent radii plus 0.1 Å, and hollows of different stacking aren't told apart.", "search": "The learned potential PET-MAD began 18 scans and 40 guesses with the bonds half made, and refined the lowest, which it also tried at 24 other places. Another learned potential climbed from 32 copies of the lowest tops. DFT tried 1 of the lowest paths, and a lower one may exist. Moves between sites and conformers are taken to be faster than the step. One calculator jumped between all these structures, which is the likely cause of any warning on its trajectory's energy.", "known_errors": ["Against 15 barriers of small molecules on Ru, Rh, Ir and NiAl, derived from measurements (three are those of functionals that match molecular beams, one of them RPBE), the mean absolute error was 0.41 eV (46% of the mean size) in rev-vdW-DF2, 0.50 (55%) in r²SCAN+rVV10, 0.35 (39%) in optB88-vdW and 0.16 (18%) in RPBE. On average rev-vdW-DF2 put the 7 from the gas 0.56 eV (77%) too low, the 5 splittings on the surface 0.29 eV (31%) too low and the 3 recombinations 0.28 eV (22%) too high. In rev-vdW-DF2, 29 differences between them of over 0.2 eV (0.87 on average) were 58% off, and 86% had the right sign. So rev-vdW-DF2 missed our pass mark (0.2 eV and 25%, with differences under 50% off and 85% right in sign). RPBE met it. Trends between faces are barely tested. No measured case had a halogen, a precursor or a large ligand, or was on Mo or a silicide.", "In all 26 whole reactions that were checked against tabulated enthalpies (of metal halides, carbonyls and RuO₄), all four methods put the way from the gaseous precursor to the film too far uphill, by a mean 1.6 to 1.9 eV a molecule (47% to 57% of the mean size). Their spread doesn't show this error, and how it's shared among the steps is unknown.", "A random 162 steps were searched again on PET-MAD alone, about three times as hard and from another seed. In rev-vdW-DF2 its top was over 0.1 eV lower (about 14% of a typical barrier) in 24, and that much higher in 11. Only 10 of the lower ones were converged saddles that lead to the products, and those were at most 0.5 eV lower.", "As a test of the program alone, VASP made r²SCAN+rVV10 single points on the same structures for 1099 steps of smaller fragments without spin. Its barriers differed from our DFT code's by a mean 0.004 eV (0.6% of their mean size), and by at most 0.03."], "outcome": "The top is a saddle that was converged on DFT's forces, with a negative curvature along its mode. DFT relaxations from its two sides gave the structures before and after it. Those could stop at 0.05 eV/Å, so either may be a shelf and no true minimum.", "top_above_the_reactants_eV": {"rev-vdW-DF2": 0.05, "r²SCAN+rVV10": 0.05, "optB88-vdW": 0.06, "RPBE": 0.08, "range": "0.03 eV, of values near zero (0.01 eV without RPBE)"}, "top_above_the_free_molecule_eV": {"rev-vdW-DF2": -2.1, "r²SCAN+rVV10": -2.57, "optB88-vdW": -1.99, "RPBE": -1.25, "range": "1.32 eV, 67% of their mean size (0.58 eV without RPBE)", "signs": "agree"}, "reaction_energy_eV": {"rev-vdW-DF2": -0.17, "r²SCAN+rVV10": -0.21, "optB88-vdW": -0.15, "RPBE": -0.15, "range": "0.06 eV, 35% of their mean size (0.06 eV without RPBE)", "signs": "agree"}, "rates": {"about": "By transition-state theory, at kT/h over the highest in free energy of the top and the two sides, with no tunnelling, diffusion or count of equivalent paths. Where two fragments meet, a constant is per site, and is to be multiplied by both coverages. The adsorbate's atoms vibrate harmonically on a rigid slab, with imaginary modes and those under 50 cm⁻¹ raised to that, which understates the entropy of what is loosely bound.", "°C": [200, 300, 400], "forward": {"rev-vdW-DF2_zero_point_change_to_the_top_eV": -0.04, "rev-vdW-DF2_prefactor_over_the_top_at_300_°C_per_s": "6.0e+12", "log10_rate_constant_per_s": {"rev-vdW-DF2": [12.7, 12.7, 12.8], "r²SCAN+rVV10": [12.7, 12.7, 12.8], "optB88-vdW": [12.6, 12.6, 12.7], "RPBE": [12.3, 12.4, 12.5], "range": [0.4, 0.3, 0.3], "range_without_RPBE": [0.1, 0.1, 0.1]}}, "backward": {"rev-vdW-DF2_zero_point_change_to_the_top_eV": -0.03, "rev-vdW-DF2_prefactor_over_the_top_at_300_°C_per_s": "8.2e+12", "log10_rate_constant_per_s": {"rev-vdW-DF2": [10.8, 11.2, 11.5], "r²SCAN+rVV10": [10.4, 10.9, 11.2], "optB88-vdW": [10.9, 11.3, 11.6], "RPBE": [10.7, 11.2, 11.5], "range": [0.5, 0.4, 0.4], "range_without_RPBE": [0.5, 0.4, 0.4]}}, "from_the_gas": {"about": "Of an ideal gas that is trapped at every collision, and then either leaves or takes this step, on 15 sites a nm².", "collisions_per_site_and_s_at_10_Pa": [7600.0, 6900.0, 6300.0], "log10_chance_per_collision": {"rev-vdW-DF2": [0.0, 0.0, 0.0], "r²SCAN+rVV10": [0.0, 0.0, 0.0], "optB88-vdW": [0.0, 0.0, 0.0], "RPBE": [0.0, 0.0, 0.0], "range": [0.0, 0.0, 0.0], "range_without_RPBE": [0.0, 0.0, 0.0]}}}, "in_rev-vdW-DF2": {"apart": {"AlH2(Me-amd)*": "Al to 2 Al and 2 Ni; H to 1 Ni (×2)", "AlH(Me-amd)*": "Al to 2 Al and 2 Ni; H to 1 Ni", "H*": "H to 1 Al and 2 Ni"}, "along_the_path": {"before": {"eV_against_the_top_on_the_structures_mesh": -0.04, "parting_Al1–H18_Å": 1.89, "bonded": "Al to 2 Al and 2 Ni; H to 1 Ni (×2)"}, "top": {"eV_against_the_top_on_the_structures_mesh": 0.0, "parting_Al1–H18_Å": 2.33, "bonded": "Al to 2 Al and 2 Ni; H to 1 Ni (×2)"}, "after": {"eV_against_the_top_on_the_structures_mesh": -0.14, "parting_Al1–H18_Å": 2.97, "bonded": "Al to 2 Al and 2 Ni; H to 1 Ni; H to 2 Ni"}}, "at_the_top": {"bonds_to_the_slab_Å": {"Al1–Ni(s)": [2.38, 2.38], "Al1–Al(s)": [2.89, 2.91], "H17–Ni(s)": [1.56], "H18–Ni(s)": [1.54]}, "own_bonds_Å": {"Al1–N6": 1.93, "C2–N6": 1.45, "Al1–C7": 2.35, "N6–C7": 1.34, "C7–C8": 1.5, "Al1–N12": 1.93, "C7–N12": 1.34, "N12–C13": 1.45, "Al1–H17": 1.84}, "bader_charge_e": 0.4, "bader_charges_e": {"Al1": 2.08, "C2": 0.37, "N6": -1.37, "C7": 0.98, "C8": 0.02, "N12": -1.36, "C13": 0.36}, "work_function_eV": {"clean": 4.89, "with_it": 3.18}, "d_band_centre_of_the_bonded_atoms_when_clean_eV": -1.53, "largest_move_of_a_slab_atom_Å": 0.27, "wavenumbers_cm-1": "292i 20 36 39 47 89 96 109 118 135 158 201 243 260 281 322 337 364 500 558 580 590 799 916 938 1009 1065 1087 1106 1127 1141 1255 1347 1384 1404 1417 1427 1442 1443 1444 1447 1497 1513 1578 1637 2890 2893 2936 2939 2951 2997 3002 3016 3051", "structure_Å": "Al1 0.00 0.00 1.89; C2 -1.64 1.85 3.94; H3 -1.17 2.81 4.25; H4 -2.23 1.46 4.78; H5 -2.34 2.08 3.12; N6 -0.67 0.90 3.46; C7 0.38 0.45 4.17; C8 0.71 0.87 5.56; H9 -0.19 1.15 6.12; H10 1.38 1.74 5.53; H11 1.23 0.07 6.10; N12 1.12 -0.38 3.42; C13 2.37 -0.97 3.84; H14 2.24 -1.65 4.70; H15 3.12 -0.20 4.12; H16 2.79 -1.54 3.01; H17 -1.05 -1.49 1.62; H18 1.65 1.49 1.19; Al(s) -1.78 1.15 -0.07; Al(s) 1.65 -1.32 -0.10; Ni(s) 0.80 1.12 -0.04; Ni(s) -0.90 -1.26 0.08"}}, "notes": ["No barrier was sought between the gas and its adsorbed state."], "run_times": ["a search for a fragment's poses with the learned potential PET-MAD (82 atoms): 978 s on 16 vCPUs (AMD EPYC).", "a search for a step's saddles with the learned potential PET-MAD (82 atoms): 598 s on 16 vCPUs (AMD EPYC).", "rev-vdW-DF2 search for a saddle and its ends in our DFT code, with the learned potential PET-MAD choosing the steps (82 atoms): 361 s on 16 vCPUs (AMD EPYC).", "rev-vdW-DF2 relaxation of a slab in our DFT code (64 atoms): 23 s on 16 vCPUs (AMD EPYC).", "rev-vdW-DF2 single point on a slab in our DFT code, with a search for lower electronic states, 3 runs (64 to 82 atoms): 12 to 249 s each on 16 vCPUs (AMD EPYC).", "r²SCAN+rVV10 single point on a slab in our DFT code, with a search for lower electronic states, 2 runs (64 to 82 atoms): 68 to 170 s each on 16 vCPUs (AMD EPYC).", "optB88-vdW single point on a slab in our DFT code, with a search for lower electronic states, 2 runs (64 to 82 atoms): 25 to 53 s each on 16 vCPUs (AMD EPYC).", "RPBE single point on a slab in our DFT code, with a search for lower electronic states, 2 runs (64 to 82 atoms): 17 to 26 s each on 16 vCPUs (AMD EPYC).", "searches for saddles and their ends with a learned potential, and not DFT (82 atoms): 43 s on one shared H100.", "rev-vdW-DF2 force constants of an adsorbate by finite differences in our DFT code, 3 runs (82 atoms): 537 to 563 s each on 16 vCPUs (AMD EPYC)."]}